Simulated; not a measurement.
{"subject": "Segregation of Si in place of Ru to the coincidence interface of RuAl(110) with Ta-terminated WC-type TaN(0001)", "series": ["Guests in place of Ru at the coincidence interface of RuAl(110) with Ta-terminated WC-type TaN(0001), in which the guest changes", "Si in place of Ru at the interfaces of RuAl (CsCl type), in which the other material or the faces that meet changes"], "method": "Plane-wave PAW r²SCAN, at a cutoff of 510 eV, with no spin–orbit coupling, zero-point energy or entropy. The periodic cell has 284 sites and one guest for every 1.51 nm² of the interface, 10.3 Å from its images. Its size is fixed, and its second interface, whose atoms are held, is 13.0 Å away across the RuAl. The learned potential PET-MAD proposed forms at the interface from 58 starts. r²SCAN relaxed 8 of those forms, mostly the likeliest to be lowest. The perfect crystal, in a cell of 128 sites, was searched likewise. Throughout, the perfect crystal included, the guest replaces one Ru atom. It may prefer another sort of site, which isn't compared here. A guest beside a vacancy wasn't tried, and a large one may lie lower there. Nor was it tried on the sites of the TaN or inside that, where it may lie lower. Relaxations ran to 0.015 eV/Å, looser than the program's default, on 3 k-points with a Gaussian smearing of 0.25 eV. Each energy is a single point on 18 k-points, at a smearing of 0.15 eV, with a search for lower electronic states, extrapolated to no smearing. In those the program solves a few k-points and interpolates to the rest, which isn't its default, and the search's trials take a coarser mesh. The other cells' meshes are about as dense. The other methods are such single points on r²SCAN's lowest structures, scaled to their own volume of RuAl: PBEsol (480 eV, lengths × 0.9975) and RPBE (480 eV, lengths × 1.0131). Neighbours are an element's atoms up to 1.25 times as far as its nearest. A Bader charge is left out where the program warned that the basins are ill-defined. A segregation energy is a form's energy less that of the guest's lowest form in the perfect crystal, so a negative one means that the interface binds it. The perfect crystal's lowest form was also relaxed in r²SCAN in a cell of 432 sites. That changes its lowest energy by -0.11 eV in r²SCAN, and the segregation energies count from there. PBEsol and RPBE take r²SCAN's change. Whether the guest would dissolve or precipitate isn't tested.", "known_errors": "In our tests on 6 cases at interfaces, twice the area moved the lowest segregation energy by 0.04 eV on average (8% of the mean size, and at most 0.11 eV), and the change in the work of separation by 0.07 eV on average (8% of the mean size, and at most 0.18 eV). Harder searches on other potentials found a form over 0.05 eV lower, in the bulk or at the interface, in none of 20 random cases, and on the faces in 4 of 20. None of those tests had a compound wire or SiO2. ", "lab_check": "Too few measurements could be compared to pass or fail our segregation energies at interfaces. Against the only one, a loosely measured enthalpy at Al's interface with Al₂O₃, r²SCAN bound the guest too weakly, by 57% of the measured size.", "clean_interface": {"method": "r²SCAN", "surface_cells_of_wire_and_partner": [6, 10], "angle_between_their_shortest_lattice_vectors_deg": 24.7, "wire_strain_percent": 0, "partner_principal_strains_percent": [1.6, -0.5], "wire_thickness_A": 13.0, "partner_thickness_A": 11.1, "wire_atoms_in_a_full_layer": 24, "wire_atoms_added_at_the_interface": 0, "wires_outer_layers": [{"atoms": 24, "spacing_from_the_partners_first_layer_A": 2.37}], "pairs_across_the_interface": {"Al-N": {"shortest_A": 3.94}, "Al-Ta": {"shortest_A": 2.65, "within_3.49_A": {"pairs_per_nm2": 17.2, "mean_A": 2.93}}, "Ru-N": {"shortest_A": 3.7}, "Ru-Ta": {"shortest_A": 2.45, "within_3.79_A": {"pairs_per_nm2": 31.8, "mean_A": 3.04}}}, "work_of_separation_J_m2": 5.07, "work_of_parting_one_layer_within_the_wire_J_m2": 4.23, "found_by": "learned potentials' searches over translations and the number of the wire's formula units, with the lowest forms relaxed in r²SCAN. The orientation and termination were chosen, and the interface was kept sharp."}, "doubts": ["Some of these results are doubtful; see the notes after them."], "in_the_perfect_crystal": [{"form": "in place of Ru", "r²SCAN": {"site_without_the_guest": {"neighbours": "8 Al at a mean 2.58 Å and 6 Ru at a mean 2.98 Å", "Voronoi_volume_A3": 13.3}, "guest_to_neighbours_A": {"Al": [2.71, 2.71, 2.71, 2.71, 2.71, 2.71, 2.71, 2.71], "Ru": [2.87, 2.88, 2.88, 2.88, 2.88, 2.88]}, "guest_Voronoi_volume_A3": 14.2, "largest_move_of_the_host_A": 0.13, "guest_Bader_charge_e": -0.94}}], "at_the_interface": [{"form": "in place of Ru, 1.5 Å from the plane", "such_places_per_nm2": 1.32, "note": "The guest has moved to a site of the host's other element, or that element has taken its own, so this is more than one defect.", "r²SCAN": {"site_without_the_guest": {"neighbours": "6 Al at a mean 2.65 Å, 2 Ta at a mean 2.67 Å and 4 Ru at a mean 3.02 Å", "Voronoi_volume_A3": 14.6}, "guest_off_that_site_A": 2.75, "guest_to_neighbours_A": {"Ru": [2.31, 2.35, 2.43, 2.49, 2.53], "Ta": [2.63], "Al": [2.7, 2.71, 2.88, 3.01, 3.13]}, "guest_Voronoi_volume_A3": 13.0, "largest_move_of_the_host_A": 2.56, "guest_Bader_charge_e": 0.35, "segregation_energy_eV": -0.53}}, {"form": "in place of Ru, 1.1 Å from the plane (the roomiest site)", "such_places_per_nm2": 1.32, "r²SCAN": {"site_without_the_guest": {"neighbours": "2 Ta at a mean 2.75 Å, 6 Al at a mean 2.64 Å and 4 Ru at a mean 3.07 Å", "Voronoi_volume_A3": 14.8}, "guest_to_neighbours_A": {"Ru": [2.52, 2.65], "Al": [2.53, 2.58, 2.65, 2.73, 2.75, 2.99], "Ta": [2.58, 2.96]}, "guest_Voronoi_volume_A3": 14.8, "largest_move_of_the_host_A": 0.23, "segregation_energy_eV": -0.05}}, {"form": "in place of Ru, 1.0 Å from the plane", "such_places_per_nm2": 1.32, "r²SCAN": {"site_without_the_guest": {"neighbours": "6 Al at a mean 2.67 Å, 3 Ta at a mean 2.85 Å and 4 Ru at a mean 3.01 Å", "Voronoi_volume_A3": 14.7}, "guest_to_neighbours_A": {"Ru": [2.46, 2.75, 3.05], "Al": [2.62, 2.68, 2.74, 2.76, 2.85, 2.91], "Ta": [2.7, 2.75, 3.16]}, "guest_Voronoi_volume_A3": 14.9, "largest_move_of_the_host_A": 0.34, "guest_Bader_charge_e": -0.71, "segregation_energy_eV": 0.08}}, {"form": "in place of Ru, 1.1 Å from the plane", "such_places_per_nm2": 1.32, "r²SCAN": {"site_without_the_guest": {"neighbours": "1 Ta at a mean 2.45 Å, 6 Al at a mean 2.63 Å and 4 Ru at a mean 3.03 Å", "Voronoi_volume_A3": 14.7}, "guest_to_neighbours_A": {"Ru": [2.5, 2.64], "Al": [2.51, 2.57, 2.65, 2.73, 2.78, 2.97], "Ta": [2.56, 3.01]}, "guest_Voronoi_volume_A3": 14.7, "largest_move_of_the_host_A": 0.24, "guest_Bader_charge_e": -0.86, "segregation_energy_eV": 0.13}}, {"form": "in place of Ru, 3.4 Å from the plane", "such_places_per_nm2": 1.32, "r²SCAN": {"site_without_the_guest": {"neighbours": "8 Al at a mean 2.56 Å and 6 Ru at a mean 3.02 Å", "Voronoi_volume_A3": 13.1}, "guest_off_that_site_A": 0.34, "guest_to_neighbours_A": {"Al": [2.5, 2.57, 2.66, 2.68, 2.69, 2.71, 2.77, 2.87], "Ru": [2.56, 2.56, 2.61, 3.06]}, "guest_Voronoi_volume_A3": 13.6, "largest_move_of_the_host_A": 0.24, "guest_Bader_charge_e": -0.82, "segregation_energy_eV": 0.15}}, {"form": "in place of Ru, 3.4 Å from the plane", "such_places_per_nm2": 1.32, "r²SCAN": {"site_without_the_guest": {"neighbours": "8 Al at a mean 2.56 Å and 6 Ru at a mean 3.04 Å", "Voronoi_volume_A3": 13.1}, "guest_off_that_site_A": 0.35, "guest_to_neighbours_A": {"Al": [2.49, 2.58, 2.62, 2.68, 2.7, 2.73, 2.75, 2.86], "Ru": [2.55, 2.57, 2.64, 3.03]}, "guest_Voronoi_volume_A3": 13.5, "largest_move_of_the_host_A": 0.23, "guest_Bader_charge_e": -0.86, "segregation_energy_eV": 0.28}}, {"form": "in place of Ru, 1.0 Å from the plane", "such_places_per_nm2": 1.32, "r²SCAN": {"site_without_the_guest": {"neighbours": "3 Ta at a mean 2.82 Å, 6 Al at a mean 2.66 Å and 4 Ru at a mean 3.01 Å", "Voronoi_volume_A3": 14.6}, "guest_to_neighbours_A": {"Ru": [2.54, 2.77, 2.88], "Al": [2.58, 2.65, 2.75, 2.76, 2.85, 2.92], "Ta": [2.71, 2.83, 3.03]}, "guest_Voronoi_volume_A3": 14.9, "largest_move_of_the_host_A": 0.28, "guest_Bader_charge_e": -0.85, "segregation_energy_eV": 0.41}}, {"form": "in place of Ru, 3.3 Å from the plane (the tightest site)", "such_places_per_nm2": 1.32, "r²SCAN": {"site_without_the_guest": {"neighbours": "8 Al at a mean 2.55 Å and 6 Ru at a mean 3.03 Å", "Voronoi_volume_A3": 13.0}, "guest_off_that_site_A": 0.35, "guest_to_neighbours_A": {"Al": [2.5, 2.55, 2.63, 2.65, 2.72, 2.74, 2.75, 2.78], "Ru": [2.53, 2.59, 2.77, 3.0]}, "guest_Voronoi_volume_A3": 13.5, "largest_move_of_the_host_A": 0.24, "guest_Bader_charge_e": -0.91, "segregation_energy_eV": 0.6}}], "lowest_form": {"segregation_energy_eV": {"r²SCAN": -0.05, "PBEsol": -0.27, "RPBE": -0.22}, "agreement": "In PBEsol and RPBE the interface binds the guest. In r²SCAN the value is within 0.05 eV of zero. They span 0.22 eV, or 81% of the largest."}, "cohesion": {"method": "The cell is parted between its two materials by 13 Å of vacuum, with a dipole correction, and relaxed. The change in the work of separation is the guest's energy on the faces less that in its lowest form at the interface (Rice and Wang's measure), so a positive one strengthens it and a negative one embrittles it. This is ideal brittle parting, with no plasticity, and it matters only as far as the guest gathers there. r²SCAN relaxed 4 of the potential's forms on the faces. The two materials stay joined at the cell's second interface.", "lab_check": "This sort missed its lab check, of the sign of a guest's effect on adhesion. With the guest in the lowest form that counted on either face, r²SCAN (in some cases r²SCAN+rVV10) had the right sign in 12 of 13 cases where it lowers a measured adhesion, and in 6 of 11 where it raises one (3 of 11 before we found values on oxides' faces unsound, and stopped counting them). With the guest kept on the wire's face those were 9 of 13 and 9 of 11. Most of the measurements are loose, and a bare face can be far more reactive than a real one.", "doubts": ["Some of these results are doubtful; see the notes after them."], "with_the_guest_on_the_face_of_the_wire": {"form": "in place of Ru, in the outermost plane of the face of RuAl", "r²SCAN": {"site_without_the_guest": {"neighbours": "6 Al at a mean 2.58 Å and 4 Ru at a mean 2.98 Å"}, "guest_to_neighbours_A": {"Al": [2.63, 2.63, 2.68, 2.68, 2.73, 2.73], "Ru": [2.7, 2.7, 2.84, 2.87]}, "largest_move_of_the_host_A": 0.29, "guest_Bader_charge_e": -0.89, "change_in_work_function_eV": 0.0, "segregation_energy_eV": -1.49}, "change_in_work_of_separation_eV_per_guest": {"r²SCAN": -1.44, "PBEsol": -1.29, "RPBE": -1.18}, "at_this_coverage": {"r²SCAN": {"J_m2": -0.15, "percent_of_the_clean_work": -3.0}}, "agreement": "The methods agree on the sign. In r²SCAN, PBEsol and RPBE it lowers the work of separation of the interface. They span 0.26 eV, or 18% of the largest."}, "with_the_guest_on_the_face_of_the_other_material": {"form": "1.9 Å beyond the outermost plane of the face of TaN, with one Ru site left empty on the other face", "r²SCAN": {"site_without_the_guest": {"neighbours": "6 Al at a mean 2.58 Å and 4 Ru at a mean 2.98 Å"}, "guest_to_neighbours_A": {"Ta": [2.57, 2.57, 2.58], "N": [3.36]}, "largest_move_of_the_host_A": 0.09, "guest_Bader_charge_e": -0.73, "change_in_work_function_eV": 0.04, "segregation_energy_eV": -0.73}, "change_in_work_of_separation_eV_per_guest": {"r²SCAN": -0.68, "PBEsol": -0.4, "RPBE": -0.61}, "at_this_coverage": {"r²SCAN": {"J_m2": -0.07, "percent_of_the_clean_work": -1.4}}, "agreement": "The methods agree on the sign. In r²SCAN, PBEsol and RPBE it lowers the work of this parting, which isn't the easiest. They span 0.28 eV, or 41% of the largest."}, "notes_on_the_results": {"doubts": ["In r²SCAN, on the faces, the cell without the guest is magnetic, which may be an artefact.", "The clean RuAl parts more easily within itself, so this isn't where the joint would break, and its own atoms may also gain by staying on the other face."]}}, "structure": {"about": "The lowest form at the interface, relaxed in r²SCAN, in Å, from the guest outwards. The interface is normal to z.", "cell": [[5.965, 8.436, 0.0], [-11.931, 8.436, 0.0], [0.605, -0.431, 24.019]], "atoms": "Si 0.00 0.00 0.00; Ru -2.51 0.16 0.06; Al -1.27 -2.19 -0.03; Ta 1.05 0.45 2.31; Al -1.13 0.26 -2.31; Al -1.12 2.37 -0.37; Ru 0.42 -1.74 -1.95; Al 2.06 -1.79 -0.06; Al 1.83 2.06 -0.05; Ta -1.63 -0.74 2.36; Al 2.05 0.24 -2.16; Ru 0.48 2.30 -2.20; Ta -1.39 2.16 2.29; Ta 0.68 -2.49 2.36; Ru 3.70 0.27 0.19; Ru -2.51 -1.91 -2.20; N -0.68 0.61 3.79; Ru 0.58 -3.93 0.19; Ru -2.56 2.35 -2.25; Ta 3.34 -1.31 2.35; Ru 0.48 0.25 -4.27; N 1.69 -1.10 3.82; Ru 0.36 4.34 0.11; Ta 1.35 3.44 2.34; Ru 3.50 -1.82 -2.11; Al -4.07 -1.91 -0.35; Al -4.00 0.21 -2.21; N -0.99 -2.35 3.83; Al -3.97 2.36 -0.11; Al -1.00 -3.99 -2.12; Ru 3.44 2.36 -2.08; Ta 3.64 1.75 2.34; N 1.99 1.86 3.82; Ta -4.04 0.88 2.32; Al -0.99 -1.86 -4.30; Ta -1.93 -3.75 2.34; Al 1.98 -3.88 -2.09; Al 1.96 -1.83 -4.22; Ru -2.84 -4.13 0.06; Ru -2.53 0.22 -4.35; Al -1.02 2.34 -4.35; Al -1.02 4.43 -2.20; N -3.36 -0.65 3.78; Ru -2.51 4.52 0.12; N -0.38 3.57 3.78; Al 2.00 2.35 -4.31; Al 1.89 4.44 -2.24; Ta 0.99 0.45 5.22; Ta -4.36 -2.06 2.28; Ru 3.73 -3.84 0.06; N -3.09 2.29 3.78; Al 5.14 -1.72 -0.08; Al 5.00 0.31 -2.11; Ru -5.45 0.27 0.10; Ru 3.49 0.26 -4.26; Ta -1.69 -0.80 5.22; Al 5.02 2.42 -0.10; Ta 2.96 -4.25 2.35; Ta -1.05 5.10 2.32; N 1.33 -4.07 3.82; N 4.31 0.15 3.82; Ru 0.49 -3.93 -4.22; Ta -1.39 2.15 5.19; Ta 0.68 -2.51 5.24; Ta -3.79 3.84 2.32; Ta 0.36 -5.53 2.35; Al -4.00 -1.89 -4.34; Ru 0.47 4.44 -4.32; N 4.02 -2.84 3.82; Ru -5.54 -1.87 -2.25; Al 2.12 -5.91 -0.08; Ru -5.42 2.36 -2.23; Ru -2.50 -3.97 -4.27; Ta 3.35 -1.26 5.24; Ta 1.29 3.41 5.21; Ta 5.93 -0.03 2.34; N -3.65 -3.61 3.78; Al -4.00 2.35 -4.39; Al -3.97 4.51 -2.18; Ru 0.53 -6.03 -2.12; Al -1.00 0.24 -6.44; Ta 3.66 1.71 5.23; Al -0.97 6.57 -0.12; Al 1.97 0.26 -6.36; Ta -4.08 0.88 5.20; Ru 0.49 -1.85 -6.40; Ru -2.50 4.46 -4.31; N -1.30 -5.32 3.83; N -0.70 0.60 6.65; Ru 3.46 -3.94 -4.23; Ta -1.99 -3.77 5.23; Ru 6.74 0.38 0.06; Al 5.04 -3.94 -2.20; Al 4.96 -1.84 -4.29; Ta 5.68 -3.03 2.35; Ru 0.49 2.36 -6.45; Al 4.96 2.38 -4.24; N 1.67 -1.11 6.67; N -5.77 1.00 3.78; Ru -5.48 0.24 -4.31; Ru -5.37 4.50 0.13; N -2.80 5.22 3.78; Ru 6.47 -1.82 -2.19; Ta -4.37 -2.07 5.19; N -1.01 -2.36 6.67; Ta -6.76 -0.38 2.32; Ru -2.49 -1.87 -6.45; N 1.97 1.85 6.66; Al -6.95 0.30 -2.18; Ru 3.48 -6.02 -2.19; Ru -2.50 2.33 -6.46; Al -6.91 2.40 -0.34; Ta -6.49 2.53 2.29; Ru -2.43 6.58 -2.23; Ta -1.10 5.10 5.20; Ta 3.05 -4.22 5.24; N -6.07 -1.93 3.78; N -3.39 -0.66 6.64; Ru 3.47 -1.84 -6.37; Ta -3.79 3.82 5.21; N -0.40 3.56 6.64; Al -1.00 -3.95 -6.36; Al -4.00 0.23 -6.43; Ta 0.37 -5.48 5.24; Ru 3.48 2.37 -6.41; Al 1.98 -6.05 -4.29; N -3.08 2.29 6.64; Al -3.93 6.63 -0.34; Ru 6.45 0.28 -4.24; Al 1.98 -3.95 -6.34; N -5.50 3.95 3.79; N 3.74 -5.77 3.79; N 6.72 -1.55 3.78; Al -1.02 4.45 -6.42; N 1.37 -4.07 6.68; Ta -3.51 6.75 2.29; Al -1.01 6.56 -4.38; N 4.35 0.15 6.68; Ta 6.03 0.00 5.23; Al 1.98 4.46 -6.43; Al 4.98 0.26 -6.36; Ta 2.70 -7.25 2.34; N 1.04 -7.06 3.82; Ta 0.97 0.44 8.10; Ru -5.46 4.48 -4.29; Ta 5.74 -2.95 5.23; N 4.05 -2.81 6.68; Ta -1.70 -0.80 8.09; Al 8.02 0.28 -2.20; Ru -8.32 0.28 0.13; N -3.69 -3.62 6.65; Ta -1.39 2.16 8.08; Ta 0.67 -2.53 8.11; Al -6.96 2.38 -4.31; Ta -6.78 -0.40 5.21; Ru 0.52 0.26 -8.55; N -1.32 -5.33 6.67; Ru -5.48 -1.89 -6.46; Ta -6.49 2.54 5.20; Al -3.99 4.45 -6.41; Ru -5.51 2.34 -6.43; Ru 0.49 -6.05 -6.38; Al -0.98 -1.83 -8.57; Al -3.98 6.59 -4.31; N -5.78 1.02 6.65; Ta 1.29 3.42 8.09; Ta 3.35 -1.26 8.12; Al 2.04 -1.85 -8.47; N -2.80 5.24 6.65; Ru -2.52 0.22 -8.58; Al 4.95 -3.96 -6.32; Al -1.02 2.31 -8.60; Ta 3.65 1.69 8.11; Ta -4.08 0.89 8.07; Al 2.00 2.39 -8.57; Ta -2.01 -3.78 8.10; Ru 3.47 0.28 -8.48; N -6.07 -1.92 6.64; Ta -3.51 6.76 5.20; Ru 6.45 -1.86 -6.40; Ta 2.75 -7.17 5.22; N -8.48 -0.27 3.78; Ru 0.49 -3.94 -8.48; Ta -4.37 -2.06 8.08; Ru -8.44 0.27 -4.29; Al -6.98 0.23 -6.41; Ru 3.47 -6.08 -6.40; N -5.48 3.96 6.66; Ru -2.52 6.56 -6.43; N -0.70 0.61 9.50; N 3.76 -5.75 6.67; N 6.74 -1.53 6.67; Ta -1.09 5.11 8.07; Ta 3.05 -4.21 8.13; Al -4.00 -1.91 -8.59; Ru 0.46 4.44 -8.58; Al -4.06 2.32 -8.51; N 1.63 -1.14 9.52; Ta -3.78 3.84 8.10; Ru -2.47 -3.95 -8.55; N 1.07 -7.03 6.68; Ta 0.37 -5.48 8.12; N -1.06 -2.37 9.52; N 1.93 1.85 9.52; Ru -2.51 4.41 -8.53; Ru 3.51 -3.97 -8.45; Al 4.96 -1.83 -8.50; N -3.37 -0.63 9.46; Ta 6.04 0.00 8.13; N -0.38 3.59 9.46; Al 5.02 2.37 -8.47; Ru -5.49 0.19 -8.53; Al 7.93 0.26 -6.33; N -3.05 2.31 9.51; Ta 5.75 -2.94 8.11; N 1.35 -4.08 9.55; N 4.33 0.14 9.55; Ta -6.76 -0.38 8.10; Al -0.99 0.24 -10.57; Al 1.98 -6.05 -8.50; Ru 6.50 0.25 -8.46; Ta -6.47 2.56 8.10; N 4.04 -2.81 9.55; N -8.46 -0.26 6.66; Al -1.08 6.54 -8.50; Al 2.11 0.39 -10.58; N -3.68 -3.61 9.50; Ru 0.73 -1.76 -10.73; N -1.35 -5.36 9.52; Ta 0.96 0.40 10.99; Ru -5.55 4.46 -8.47; Ta -3.49 6.78 8.10; Ru 0.55 2.34 -10.87; Ta -1.72 -0.76 10.98; N -5.74 1.04 9.52; Ta 2.76 -7.16 8.11; N -2.76 5.26 9.52; Al 2.01 -3.95 -10.35; Ta -1.32 2.21 10.96; Al -7.00 2.31 -8.53; Al -0.88 -3.83 -10.58; Ru -2.43 -1.88 -10.87; Ta 0.56 -2.56 11.00; Ru -2.78 2.23 -10.78; Al -4.11 0.04 -10.64; N -6.03 -1.91 9.51; Al -4.02 6.53 -8.53; Al 4.99 0.27 -10.35; Al -1.13 4.26 -10.64; Ru 3.56 -1.84 -10.81; Ta 3.29 -1.34 10.99; Ta 1.26 3.46 10.98; Ru 3.72 2.46 -10.73; Al 2.00 4.46 -10.57; Ta 3.55 1.66 11.00; N -5.47 3.97 9.53; Ta -3.99 0.94 10.95; N 3.77 -5.76 9.54; N 6.75 -1.54 9.54; Ta -2.03 -3.82 10.99; N 1.06 -7.03 9.55; Ta -4.30 -2.01 10.96; Al -4.08 4.40 -10.37; Ru -8.53 0.24 -8.47; Ta -1.01 5.16 10.95; Ta 3.06 -4.22 11.04; Ta -3.74 3.86 11.01; Ta 0.31 -5.56 10.99; Al 4.95 -3.99 -10.58; Ru -5.76 -1.99 -10.78; Ru 0.57 -6.06 -10.81; Ru -5.62 2.26 -10.84; Al -7.06 0.19 -10.37; Ta 6.04 -0.01 11.04; Ru 6.43 -1.85 -10.82; N -8.45 -0.25 9.53; Ta 5.76 -2.92 11.00; Ru 3.45 -6.06 -10.82; Ru -2.63 6.48 -10.84; Ta -6.73 -0.36 11.01; Ta -6.42 2.55 10.99; Al 7.93 0.23 -10.58; Ta -3.43 6.77 10.99; Ta 2.78 -7.13 11.00"}, "notes_on_the_results": {"doubts": ["A form at the interface that relaxed about 0.5 eV lower isn't counted, since in it the guest or a host's atom moved to the other element's site."]}, "run_times": ["relaxations with the learned potential PET-MAD, which propose the guest's sites, 3 runs (128 to 284 atoms): 51 to 451 s each on 16 vCPUs (AMD EPYC, Intel Xeon).", "r²SCAN relaxation, 3 runs (128 atoms): 80 to 202 s each on 8 vCPUs (AMD EPYC, Intel Xeon).", "r²SCAN single point, with a search for lower electronic states, in the DFT code, 4 runs (128 to 284 atoms): 28 to 447 s each on one H200.", "r²SCAN single point, with a search for lower electronic states, in the DFT code (128 atoms): 388 s on 16 vCPUs (AMD EPYC).", "PBEsol stresses of the perfect crystal, for its lattice, in the DFT code (2 atoms): 5 s on 16 vCPUs (AMD EPYC).", "PBEsol single point, with a search for lower electronic states, in the DFT code (128 atoms): 208 s on 16 vCPUs (Intel Xeon).", "PBEsol single point, with a search for lower electronic states, in the DFT code, 3 runs (128 to 284 atoms): 22 to 65 s each on one H200.", "RPBE stresses of the perfect crystal, for its lattice, in the DFT code (2 atoms): 5 s on 16 vCPUs (AMD EPYC).", "RPBE single point, with a search for lower electronic states, in the DFT code (128 atoms): 211 s on 16 vCPUs (AMD EPYC).", "RPBE single point, with a search for lower electronic states, in the DFT code, 4 runs (128 to 284 atoms): 24 to 160 s each on one H100.", "r²SCAN relaxation, 2 runs (284 atoms): 19 to 44 s each on one H200.", "r²SCAN relaxation, 10 runs (284 atoms): 571 to 1,866 s each on 16 vCPUs (AMD EPYC, Intel Xeon).", "r²SCAN single point, with a search for lower electronic states, in the DFT code, 8 runs (284 atoms): 1,771 to 5,176 s each on 32 vCPUs (AMD EPYC, Intel Xeon).", "PBEsol single point, with a search for lower electronic states, in the DFT code, 3 runs (284 atoms): 52 to 108 s each on one H100.", "RPBE single point, with a search for lower electronic states, in the DFT code, 2 runs (284 atoms): 50 to 96 s each on one H200.", "r²SCAN relaxation, 7 runs (284 to 432 atoms): 19 to 57 s each on one H100.", "r²SCAN single point, with a search for lower electronic states, in the DFT code, 5 runs (128 to 432 atoms): 35 to 231 s each on one H100."]}